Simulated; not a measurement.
{"formula": "TlEuS2", "space_group": "R-3m", "property": "dilute substitutional solute", "of": {"solute": "Mn"}, "method": {"name": "r²SCAN+rVV10 supercell, relaxed in a fixed cell and corrected for its strain", "program": "dft", "known_error": "In pure non-magnetic metals, plain r²SCAN missed 22 measured heats of solution by 0.13 eV on average and up to 0.5, 32 changes of volume by 0.6 Å³ and up to 3.8, with transition metals' the worst, and 18 bindings with a vacancy by 0.07 eV and up to 0.2, and all three heats at saturation were 0.3 to 0.7 eV too high; no compound was checked; no magnet was checked in this functional."}, "notes": ["One atom of Mn took the place of one of Eu or Tl or S in an antiferromagnetic supercell of 56 atoms that repeats every 11.0 Å, and the atoms were relaxed in the fixed cell. Each of three unlike sites was calculated.", "The values leave out spin–orbit coupling.", "The remaining notes are on the crystal's structure and ground state.", "r²SCAN can make the volume of a compound of divalent Eu 5% too small. It also binds trivalent Eu too weakly, by about 0.6 eV for each Eu atom beyond its usual error, in our test against measurement."], "caution": "Some of these results are doubtful; see the notes after them.", "structure": {"cell": {"a": 4.145, "c": 21.399}, "sites": [["Tl", "3a", 0, 0, 0], ["Eu", "3b", 0, 0, 0.5], ["S", "6c", 0, 0, 0.2362]], "relaxed_in": "r²SCAN+rVV10", "starting_structure": "a calculated one from the Materials Project"}, "values": {"replaces": "Eu", "heat_of_solution_from_its_element_eV": -2.15, "chemical_potential_of_the_replaced_atom_for_that_heat_from_its_element_eV": -5.21, "heat_of_solution_at_saturation_eV": 0.18, "change_of_volume_Å3_per_solute_atom": -20.2, "solute_moment_μB": 3.2}, "ground_state": {"method": "r²SCAN+rVV10", "program": "dft", "energy_above_hull_meV_per_atom": 34, "magnetic_order": "antiferromagnetic"}, "notes_on_the_results": {"notes": ["Its heat of solution on Eu is −2.15 eV, counted from antiferromagnetic δ-Mn (space group Im-3m, lower in r²SCAN+rVV10 than its usual form), so dissolving it gives off heat. By these energies the host lies above a mixture of other phases, and so can't grow in equilibrium. The conditions that those would set stand in for its growth, and of them the one that favours the solute most is taken, with a chemical potential, counted from the element at 0 K, of −5.21 eV for Eu, in equilibrium with solid TlS from the Materials Project, solid TlEu₂S₃ (structure by analogy) and solid Eu₃S₄ from the Materials Project. The heat would be −1.33 eV on Tl and −0.16 eV on S, in the growth that favours each. At saturation the heat on Eu is 0.18 eV, with chemical potentials, counted from the elements at 0 K, of −2.32 eV for Mn and −5.19 eV for Eu, in equilibrium with solid TlS from the Materials Project, solid TlEu₂S₃ (structure by analogy), solid MnS₂ (structure by analogy) and solid Tl₄S₃ from the Materials Project. That heat depends on how stable solid TlEu₂S₃ and solid MnS₂ really are, for which only a predicted structure was used. The higher the heat at saturation, the less dissolves. The host lies 34 meV per atom above its competing phases of other formulas, and is taken as level with them for the chemical potentials, which is a convention: setting them by the host and some of those phases could move a heat by many times that much.", "With the Mn on Eu, relaxing moves the nearest atoms: 6 S by 0.38 Å inwards. The Mn stays on the site, and as nearest neighbours has 6 S at 2.44 Å. By the cell's stress and the host's bulk modulus, each atom of Mn would shrink the crystal by 20.2 Å³, or 76% of a mean atom's volume. For the fixed cell's strain, 0.03 eV has been taken off its energy there. For a large misfit, larger cells changed the heats by up to 0.2 eV in our three tests, and may change them by more. The Mn has a moment of 3.25 μB. A real solute's may fluctuate or be screened, which this calculation can't show, and its size and heat depend on it. The cell has a net moment of 3.43 μB, against the solute's.", "On Tl the Mn would change the volume by −3.5 Å³, ends 0.98 Å off the site, has a moment of 4.15 μB, and has 3 S at 2.39 Å.", "With the Mn on S, a check fails. Of the 37 atoms over 5.0 Å away, it moves 1 by more than the 0.5 Å that is allowed. The largest such move is Eu's 0.63 Å, so the supercell may be too small for it, or the crystal unstable. That bears only on a much dearer site's figure.", "No site between the atoms was calculated. Each cell was relaxed again after the Mn had been pushed 0.3 Å off its place, so that no symmetry could hold it. That gained no more than 0.02 eV. A lower form may still have been missed. Zero-point motion and the entropy of vibrations are left out.", "The remaining notes are on the crystal's structure and ground state.", "Its Eu has a moment of about 6 μB, which marks it as trivalent, or nearly so. The real trivalent ion has no moment in its ground state, since its orbital moment, which is left out here, cancels its spin. r²SCAN+rVV10 also puts its one empty majority-spin 4f level at or just above the Fermi level, which closes any real gap or makes it far too narrow.", "r²SCAN puts europium's filled 4f states too high, which often closes a gap. In that functional the crystal's electrons nearly fill whole bands, so the real one may well be a semiconductor.", "r²SCAN+rVV10 can choose the wrong magnetic order in a metal."]}, "run_times": {"this_property": ["Choice of a supercell: 2 s on 16 vCPUs (Intel Xeon).", "r²SCAN+rVV10 single point, 10 runs (spin-polarised): from 74 s (56 atoms, 12 k-points) to 9.8 min (56 atoms, 120 k-points) on 16 vCPUs, summing to 25 min.", "r²SCAN+rVV10 single point, 2 runs (56 atoms, 120 k-points, spin-polarised): 9.1 to 9.5 min each on 32 vCPUs (Intel Xeon).", "r²SCAN+rVV10 relaxation in a fixed cell, 9 runs (56 atoms, 12 k-points, spin-polarised): from 1.9 min (5 steps) to 14 min (19 steps) on 16 vCPUs (Intel Xeon), summing to 42 min.", "Together these used 28 vCPU-hours.", "Its runs, timed or not, include those on the perfect crystal, but not any shared ones behind its elements' energies and its competing phases."]}}